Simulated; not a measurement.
{"formula": "Mg3GeN", "space_group": "Pm-3m", "property": "electric field gradients and quadrupole couplings", "method": {"name": "r²SCAN", "program": "dft", "known_error": "In our tests on 74 crystals, none a known magnet or with a U, 83 quadrupole couplings lay typically 10% from the measured ones, but small ones can be far off, and in four salts with nearly degenerate d orbitals Fe's Mössbauer splittings were mostly 1.6 to 3 times too large."}, "notes": ["The gradients are for atoms at rest. Vzz is the tensor's principal value of largest size. A coupling is the size of eQVzz/h, for the isotope's tabulated quadrupole moment Q (Stone, IAEA, INDC(NDS)-0833, 2021).", "The gradients are those of the magnetic state, whose order, uneven filling of the orbitals or slight distortion can give a site a gradient or an asymmetry that the structure's symmetry forbids. Where it makes a site's atoms differ, the largest is given. An NQR line leaves out the hyperfine field of that order, which would split it."], "caution": "The crystal's structure or ground state is in some doubt; see the notes after the results.", "structure": {"cell": {"a": 4.238}, "sites": [["Mg", "3c", 0, 0.5, 0.5], ["Ge", "1a", 0, 0, 0], ["N", "1b", 0.5, 0.5, 0.5]], "relaxed_in": "r²SCAN", "starting_structure": "a calculated one from the Open Quantum Materials Database"}, "values": {"sites": {"Mg": {"Vzz_1e21_V_per_m2": -4.03, "asymmetry": 0.0, "Vzz_axis": "along ⟨100⟩ (towards a neighbouring N)", "isotope": "25Mg", "quadrupole_coupling_size_MHz": 19.4, "highest_NQR_line_MHz": 5.82}, "Ge": {"Vzz_1e21_V_per_m2": 0.0}, "N": {"Vzz_1e21_V_per_m2": 0.0}}}, "ground_state": {"method": "r²SCAN", "program": "dft", "energy_above_hull_meV_per_atom": 100, "magnetic_order": "ferromagnetic", "kind_of_order_is_decided_in_this_method": false}, "notes_on_the_results": {"notes": ["Among the atoms of Mg, Vzz lies along 3 different directions.", "The remaining notes are on the crystal's structure and ground state.", "The magnetic order is undecided, since the lowest states are too close to rank with confidence. DFT often gives a metal weak moments that the real one lacks, so this one's may not be real."]}, "run_times": {"this_property": ["r²SCAN single point with electric field gradients, 2 runs (5 atoms, spin-polarised): 35 s (2,916 k-points) and 49 s (5,324 k-points) on 4 vCPUs (AMD EPYC)."]}}